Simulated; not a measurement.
{"formula": "TmBO3", "space_group": "C2/c", "property": "band gap", "method": {"name": "HSE06, without phonons or spin–orbit coupling", "program": "our DFT code"}, "notes": ["HSE06's band edges were sought on its k-mesh, at points where the ground state's bands lie at or near their edges, and where its own levels pointed to a narrower gap. So a place that symmetry doesn't fix is usually taken from those bands, and is only rough.", "Real 4f levels can lie within the gap, and absorb light below it.", "Coordinates of k are in the reciprocal axes of the conventional cell.", "The remaining notes are on the crystal's structure and ground state.", "Tm is calculated as trivalent, with its 4f electrons held in the core, so their moment and levels are left out. Its PAW file is pslibrary's, regenerated with an added f projector that was set by agreement with VASP.", "Tm's empty 4f level may really lie below the conduction band, and narrow the gap."], "caution": "The crystal's structure or ground state is in some doubt; see the notes after the results.", "structure": {"cell": {"a": 11.15, "b": 6.448, "c": 9.44, "beta": 112.76}, "sites": [["Tm", "4c", 0.25, 0.25, 0], ["Tm", "8f", 0.0855, 0.2443, 0.4994], ["B", "4e", 0, 0.8263, 0.25], ["B", "8f", 0.1209, 0.4613, 0.2466], ["O", "4e", 0, 0.3626, 0.25], ["O", "8f", 0.0489, 0.0641, 0.8935], ["O", "8f", 0.1097, 0.3072, 0.7481], ["O", "8f", 0.1256, 0.4075, 0.1001], ["O", "8f", 0.2241, 0.4059, 0.3896]], "relaxed_in": "r²SCAN", "starting_structure": "a guess, made by putting other elements into another crystal's structure, and relaxing or resizing it with learned potentials"}, "values": {"band_gap_eV": 7.55, "gap_type": "indirect, but nearly direct", "valence_top_at": "near k = (0.33, 0, 0.19)", "conduction_bottom_at": "zone-boundary point k = (1, 0, 0)", "least_direct_gap_eV": 7.58, "least_direct_gap_at": "zone-boundary point k = (1, 0, 0)"}, "ground_state": {"method": "r²SCAN", "program": "our DFT code", "energy_above_hull_meV_per_atom": 0, "band_gap_eV": 6.36, "magnetic_order_without_4f_moments": "none"}, "notes_on_the_results": {"notes": ["The remaining notes are on the crystal's structure and ground state.", "Only estimates put some other structures of this formula higher, so one may still be lower. They rest partly on a stored DFT result in VASP's r²SCAN, shifted by a fit to the scale of our DFT code's r²SCAN, and partly on structures that a learned potential relaxed, and DFT didn't."], "on_the_method": {"known_error": "In our tests on 19 crystals other than halides to which it gave over 6 eV, HSE06 missed the measured gap, mostly an edge of absorption, by 0.65 eV on average, and was usually too narrow."}}, "run_times": {"this_property": ["Our DFT code, HSE06 single point with band energies (30 atoms, 18 k-points, bands at 5 k-points): 4.4 min on 16 vCPUs (Intel Xeon)."]}}